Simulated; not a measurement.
{"formula": "Sr2ScAs2", "space_group": "Ibam", "property": "band gap", "method": {"name": "HSE06, without phonons or spin–orbit coupling", "program": "dft", "known_error": "We have no test on such magnets, and in our tests on 44 magnetic insulators of 3d metals HSE06 missed the measured gap by 0.7 eV on average."}, "notes": ["Whether the gap is direct is judged in the zone of the magnetic cell, which is twice as large as the crystal's primitive cell and folds its bands.", "The remaining notes are on the crystal's structure and ground state.", "r²SCAN+rVV10 can give a metal moments that are too large, or that the real one lacks, and can choose the wrong order."], "values": {"band_gap_eV": 0.05, "gap_type": "indirect", "least_direct_gap_eV": 0.47, "sizes_of_the_largest_moments_within_atomic_spheres_μB": {"Sc": 0.48}}, "structure": {"cell": {"a": 7.305, "b": 12.556, "c": 6.371}, "sites": [["Sr", "8j", 0.1584, 0.3525, 0], ["Sc", "4a", 0, 0, 0.25], ["As", "8j", 0.2316, 0.1099, 0]], "relaxed_in": "r²SCAN+rVV10", "starting_structure": "a calculated one from the Alexandria database"}, "ground_state": {"method": "r²SCAN+rVV10", "program": "dft", "energy_above_hull_meV_per_atom": 86, "band_gap_eV": 0.0, "magnetic_order": "antiferromagnetic"}, "run_times": {"this_property": ["HSE06 single point with band energies, 2 runs (20 atoms, 32 k-points, spin-polarised): 75 s (bands at 4 k-points) and 2.0 min (bands at 12 k-points) on 32 vCPUs (Intel Xeon)."]}}